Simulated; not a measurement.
{"formula": "Sr2RhAuC", "space_group": "P4/mmm", "property": "band gap", "method": {"name": "HSE06, without phonons or spin–orbit coupling", "program": "dft", "known_error": "In our tests HSE06 closed several narrow gaps, of up to 0.3 eV, and an optical one of 0.75 eV. A zero can also be false where the real crystal has a lower symmetry."}, "values": {"band_gap_eV": 0.0, "band_gap_with_spin_orbit_eV": null}, "structure": {"cell": {"a": 5.477, "c": 3.84}, "sites": [["Sr", "2e", 0, 0.5, 0.5], ["Rh", "1a", 0, 0, 0], ["Au", "1c", 0.5, 0.5, 0], ["C", "1b", 0, 0, 0.5]], "relaxed_in": "r²SCAN", "starting_structure": "a calculated one from the Alexandria database"}, "ground_state": {"method": "r²SCAN", "program": "dft", "energy_above_hull_meV_per_atom": 96, "band_gap_eV": 0.0, "band_gap_with_spin_orbit_eV": 0.0, "magnetic_order": "none"}, "notes_on_the_results": {"notes": ["HSE06 with spin–orbit coupling wasn't run, since so plain a metal would have no gap with it either."]}, "run_times": {"this_property": ["HSE06 single point with band energies (5 atoms, 175 k-points, bands at 11 k-points): 18 s on 16 vCPUs (AMD EPYC)."]}}